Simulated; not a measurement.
{"formula": "ScZrInAl", "space_group": "P4mm", "property": "plasma frequency and Fermi velocity", "method": {"name": "r²SCAN", "program": "The DFT code and BoltzTraP2 26.3.1", "known_error": "In our tests on 28 metals, its plasma frequencies missed the measured ones by 13% in the median and were mostly too high, most of all in the magnets Fe and FeSn, at 1.7 and 2.6 times the measured."}, "notes": ["BoltzTraP2 interpolated the bands from 234 irreducible k-points. The sums over the Fermi surface are at 300 K, without spin–orbit coupling. The plasma frequency is Drude's, unscreened. All electrons are taken to have one mean free path λ, which isn't calculated. Correlations that make electrons heavier are left out.", "These are the figures of the magnetic order that is given, and can change much with that order.", "The remaining notes are on the crystal's structure and ground state.", "r²SCAN can give a metal moments that are too large, or that the real one lacks, and can choose the wrong order."], "caution": "The crystal's structure or ground state is in some doubt; see the notes after the results.", "structure": {"cell": {"a": 3.073, "c": 8.749}, "sites": [["Sc", "1a", 0, 0, 0], ["Zr", "1a", 0, 0, 0.4671], ["In", "1b", 0.5, 0.5, 0.7344], ["Al", "1b", 0.5, 0.5, 0.2347]], "relaxed_in": "r²SCAN", "starting_structure": "a calculated one from the Alexandria database"}, "values": {"plasma_frequency_eV": 3.75, "rms_fermi_velocity_1e5_m_per_s": 3.94, "resistivity_times_mean_free_path_1e-16_ohm_m2": 15.4, "lowest_plasma_frequency_eV": 2.51, "highest_plasma_frequency_eV": 4.23, "resistivity_times_mean_free_path_along_best_axis_1e-16_ohm_m2": 12.4, "resistivity_times_mean_free_path_along_worst_axis_1e-16_ohm_m2": 29.5, "spin_polarisation_of_current_percent": 6}, "ground_state": {"method": "r²SCAN", "program": "dft", "energy_above_hull_meV_per_atom": 67, "magnetic_order": "ferromagnetic", "kind_of_order_is_decided_in_this_method": false}, "notes_on_the_results": {"notes": ["The plasma frequency is 4.23 eV in the ab plane and 2.51 along c, with a root mean square of 3.75.", "The resistivity times λ is 12.4 × 10⁻¹⁶ Ω m² in the ab plane and 29.5 along c, with a harmonic mean of 15.4.", "The mean plasma frequency is 2.73 eV for the majority spin and 2.57 eV for the minority spin, which add in squares. In these sums the two spins have 0.46 and 0.26 states per eV and atom, with root-mean-square velocities of 3.58 and 4.52 × 10⁵ m/s. With one relaxation time, the current's spin polarisation is 6%, in favour of the majority spin.", "The remaining notes are on the crystal's structure and ground state.", "The magnetic order is undecided, since the lowest states are too close to rank with confidence."]}, "run_times": {"this_property": ["r²SCAN single point with band energies, 3 runs (4 atoms, 3,200 k-points, spin-polarised): from 15 s (bands at 98 k-points) to 23 s (bands at 234 k-points) on 16 vCPUs (AMD EPYC), summing to 59 s.", "BoltzTraP2, band interpolation and Boltzmann transport, 2 runs (4 atoms, 9 bands): 8 s (234 irreducible k-points) and 9 s (98 irreducible k-points) on 4 vCPUs (AMD EPYC).", "Together these used 17 vCPU-minutes."]}}